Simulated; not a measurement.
{"formula": "Na4Pt3O8", "space_group": "R-3m", "property": "electric field gradients and quadrupole couplings", "method": {"name": "r²SCAN", "program": "dft", "known_error": "In our tests on 74 crystals, 83 quadrupole couplings of various elements lay typically 10% from the measured ones, and within 25% four times in five, though small ones can be far off."}, "notes": ["The gradients are for atoms at rest. Vzz is the tensor's principal value of largest size. A coupling is the size of eQVzz/h, for the isotope's tabulated quadrupole moment Q (Stone, IAEA, INDC(NDS)-0833, 2021). A site's number counts its element's sites in the structure's order.", "Spin–orbit coupling is left out, which can move the gradients at and beside Pt. In our tests it moved some heavy elements' by next to nothing, and Bi's in Bi₂Se₃ by over half.", "The remaining notes are on the crystal's structure and ground state.", "In our tests on compounds of Rh, Ir, Pd, Pt or Au with oxygen or a halogen, the gap in r²SCAN was typically 30 to 50% narrower than HSE06's, which may itself be too wide."], "values": {"sites": {"Na1": {"Vzz_1e21_V_per_m2": -1.86, "asymmetry": 0.0, "Vzz_axis": "along c", "isotope": "23Na", "quadrupole_coupling_size_MHz": 4.68, "highest_NQR_line_MHz": 2.34}, "Na2": {"Vzz_1e21_V_per_m2": 1.99, "asymmetry": 0.0, "Vzz_axis": "along c (towards a neighbouring Na)", "isotope": "23Na", "quadrupole_coupling_size_MHz": 5.01, "highest_NQR_line_MHz": 2.5}, "Na3": {"Vzz_1e21_V_per_m2": -1.26, "asymmetry": 0.0, "Vzz_axis": "along c (along its bonds to Na and O)", "isotope": "23Na", "quadrupole_coupling_size_MHz": 3.18, "highest_NQR_line_MHz": 1.59}, "Pt": {"Vzz_1e21_V_per_m2": null}, "O1": {"Vzz_1e21_V_per_m2": -7.56, "asymmetry": 0.0, "isotope": "17O", "quadrupole_coupling_size_MHz": 4.68, "highest_NQR_line_MHz": 1.4}, "O2": {"Vzz_1e21_V_per_m2": -15.8, "asymmetry": 0.39, "isotope": "17O", "quadrupole_coupling_size_MHz": 9.78, "highest_NQR_line_MHz": 2.85}}}, "structure": {"cell": {"a": 6.211, "c": 16.969}, "sites": [["Na", "3a", 0, 0, 0], ["Na", "3b", 0, 0, 0.5], ["Na", "6c", 0, 0, 0.3544], ["Pt", "9d", 0.5, 0, 0.5], ["O", "6c", 0, 0, 0.2224], ["O", "18h", 0.1523, 0.8477, 0.1012]], "relaxed_in": "r²SCAN", "starting_structure": "a calculated one from the Alexandria database"}, "ground_state": {"method": "r²SCAN", "program": "dft", "energy_above_hull_meV_per_atom": 42, "magnetic_order": "none"}, "notes_on_the_results": {"notes": ["In 10²¹ V/m², Vzz comes out as +25.1 (asymmetry 0.18) at Pt. That isn't given as a value, since it's what is left of large parts that cancel, on which our codes have disagreed."]}, "run_times": {"this_property": ["r²SCAN single point with electric field gradients (15 atoms, 6×6×6 k-mesh): 16 s on 4 vCPUs (Intel Xeon)."]}}